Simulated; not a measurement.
{"formula": "Y2VIr4Si3", "space_group": "P-4m2", "property": "magnetocrystalline anisotropy and orbital moments", "method": {"name": "r²SCAN with spin–orbit coupling, in the projected form, by second variation, summed by tetrahedra", "program": "dft", "known_error": "On 20 ferromagnetic metals in our tests, given their measured structures and orders, it had the measured easy direction for 16 and the anisotropy constant within a factor of two for 10, but another order can reverse its sign. r²SCAN has no unique form for spins that can tilt. On 60 random magnets with small cells, in the DFT code but with smearing, older PAW data and coarser k-meshes, the spin–orbit part in its multicollinear form, which we trust less, differed from the projected form's by a median of 21%, and had the other sign for 6. In the projected form, second variation came within 10% of self-consistent runs for 56 of the 58 of those that had both."}, "notes": ["With so heavy an element, second variation can be a third off a self-consistent result.", "The anisotropy is for 0 K, and includes the dipolar energy. We haven't tested the orbital moments against measurements.", "An element's sites are numbered as they come in the structure.", "The remaining notes are on the crystal's structure and ground state.", "r²SCAN can give a metal moments that are too large, or that the real one lacks, and can choose the wrong order."], "caution": "Some of these results are doubtful; see the notes after them.", "structure": {"cell": {"a": 4.07, "c": 10.118}, "sites": [["Y", "2g", 0, 0.5, 0.2532], ["V", "1a", 0, 0, 0], ["Ir", "1c", 0.5, 0.5, 0.5], ["Ir", "1d", 0, 0, 0.5], ["Ir", "2g", 0, 0.5, 0.8637], ["Si", "1b", 0.5, 0.5, 0], ["Si", "2g", 0, 0.5, 0.628]], "relaxed_in": "r²SCAN", "starting_structure": "a calculated one from the Alexandria database"}, "values": {"anisotropy_constant_MJ_per_m3": 0.2, "anisotropy_energy_meV_per_magnetic_atom": 0.21, "easy_axis": "c", "direction_is_clear_of_the_k_point_error": false, "spin_magnetisation_T": 0.09, "orbital_moments_μB": {"spins along c": {"Y": -0.026, "V": -0.041, "Ir2": -0.003, "Ir3": 0.014, "Si1": -0.013}, "spins along [110]": {"Y": -0.006, "V": -0.075, "Ir2": 0.01, "Ir3": 0.007, "Si1": 0.001}}}, "ground_state": {"method": "r²SCAN", "program": "dft", "energy_above_hull_meV_per_atom": 0, "magnetic_order": "ferromagnetic", "kind_of_order_is_decided_in_this_method": false}, "notes_on_the_results": {"notes": ["Spin–orbit coupling is added to the collinear state by second variation. In r²SCAN the spin moments within atomic spheres are Y 0.05, V 0.86, Ir2 0.03, Ir3 −0.06 μB.", "The easy axis comes out as c. Spins at right angles to it, along [110], cost 0.209 meV per magnetic atom more, so K = 0.200 MJ/m³, to within about 0.112 from the k-points and how they are summed. K is too near its error, so which direction is easier isn't settled.", "In meV per magnetic atom, the energy along [110] less that along c is made of +0.180 from spin–orbit coupling in second variation with smearing, +0.029 from removing the smearing and +0.000 from the dipolar fields between the atoms (without a sample's shape). Half the change in each element's spin–orbit energy is Y +0.069, V −0.080, Ir −0.121, Si −0.015. That splits what two elements cause together equally between them, and would add up to the first part if second order were exact. Here the shares add up to −0.147, which is far from it, so they are at best a rough guide to which element causes the anisotropy.", "Orbital moments are means over a site's atoms, projected on orthogonalised (Löwdin) atomic orbitals, in second variation, and positive where parallel to the atom's spin.", "The anisotropy field 2|K|/M would be 5.8 T and the hardness 5.80, but no field, magnetic hardness or energy product is given as a value, since K's sign isn't settled.", "The dipolar part is summed over the spin density of the run without spin–orbit coupling. It leaves out each atom's field on itself, taking an atom to be all the points that lie nearest to it. With touching spheres as the atoms, it would be +0.001 meV per magnetic atom, in place of +0.000.", "In its projected form, r²SCAN sees the spin density only along the direction that is being tested, so a tilt of the spins away from that direction has no exchange field.", "By the DFT code's own check, second variation's spin–orbit part may be off even in sign, through terms of higher order in the coupling or too coarse a k-mesh.", "The finest k-mesh has 8,748 points. The directions' energies are summed on it by tetrahedra, which have no smearing but converge more slowly with the k-mesh. The density, the spin and orbital moments and the elements' shares have a Gaussian smearing of 0.1 eV. The PAW data and the cutoff, of 627 eV, are the defaults of the DFT code.", "The remaining notes are on the crystal's structure and ground state.", "The magnetic order is undecided, since the lowest states are too close to rank with confidence."]}, "run_times": {"this_property": ["r²SCAN single point (10 atoms, 324 k-points, spin-polarised): 57 s on 4 vCPUs (Intel Xeon).", "NumPy and SciPy, dipolar sum over the spin density: 9 s on 4 vCPUs (Intel Xeon).", "r²SCAN single point with force-theorem magnetic anisotropy, continued from the converged state, 2 runs (10 atoms, 324 k-points, spin-polarised): 7.6 min (2,592-point k-mesh for the non-self-consistent bands) and 17 min (8,748-point k-mesh for the non-self-consistent bands) on 4 vCPUs (Intel Xeon).", "Together these used 1.7 vCPU-hours."]}}